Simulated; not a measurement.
{"formula": "Rh2PtSn2", "space_group": "Cmc2_1", "property": "orbital make-up of the electronic states", "method": {"name": "r²SCAN, with Löwdin's projections of the states", "program": "our DFT code", "known_error": "In our tests on 61 crystals, our DFT code and VASP agreed within 0.05 eV on a centre and 1 point on a share nine times in ten, but another choice of orbitals often changes a share by 10 to 60% of itself, and typically moves a centre by 0.1 eV, or by 0.3 for an early metal's d and 0.7 for a metal's p."}, "notes": ["Our DFT code projects the states on free atoms' orbitals, made orthogonal by Löwdin's method, and our own script averages over energy, so counts and shares are approximate.", "A shell's centre is the mean energy of the middle 80% of its filled states, over all its element's atoms, and its marks are the means around their 10% and 90% points. Its count includes its share of the bonds, so a formally empty shell has one too.", "Energies are from the Fermi level, and states are counted down to −12 eV, or −17 for Sn 5s and Sn 5p. A shell may have gaps between its marks, so its centre is a mean and needn't be a level. Weight in a distant band can pull a mark far out, and the centre too.", "Densities of states are of both spins, and are converged to about 5%, except beside narrow peaks and in dips. Those at the Fermi level are averaged over about 0.1 eV, so beside a steep edge they take in its tail.", "The rest of the states lies in shells that aren't named, such as most elements' outer s, or in no orbital, as between the atoms. Most metals' empty p shells aren't projected on, so their neighbours' counts and shares take in part of that weight.", "These states are calculated without spin–orbit coupling, which would split Pt 5d and Sn 5p."], "values": {"filled_shells": {"Rh 4d": {"electrons_per_atom": 8.5, "centre_eV": -2.42, "lower_mark_eV": -4.8, "upper_mark_eV": -0.8}, "Pt 5d": {"electrons_per_atom": 9.1, "centre_eV": -3.66, "lower_mark_eV": -5.5, "upper_mark_eV": -1.5}, "Sn 5s": {"electrons_per_atom": 1.3, "centre_eV": -8.35, "lower_mark_eV": -10.3, "upper_mark_eV": -3.2}, "Sn 5p": {"electrons_per_atom": 2.5, "centre_eV": -4.25, "lower_mark_eV": -7.4, "upper_mark_eV": -1.3}}, "states_at_the_fermi_level_per_eV_per_atom": 0.42, "mean_states_per_eV_per_atom_in_ranges_from_the_fermi_level": {"−1.5 to 0 eV": 0.76, "−0.3 to 0 eV": 0.56, "0 to 0.3 eV": 0.46, "0 to 1.5 eV": 0.39}, "shares_at_the_fermi_level_percent": {"Rh 4d": 59, "Sn 5p": 18, "Pt 5d": 10, "Sn 5s": 6, "the rest": 7}, "states_at_the_fermi_level_per_eV_per_atom_of_its_element": {"Rh 4d": 0.62, "Pt 5d": 0.21, "Sn 5s": 0.063, "Sn 5p": 0.19}}, "structure": {"cell": {"a": 4.145, "b": 14.512, "c": 5.663}, "sites": [["Rh", "4a", 0, 0.0202, 0], ["Rh", "4a", 0, 0.1756, 0.3925], ["Pt", "4a", 0, 0.3838, 0.2215], ["Sn", "4a", 0, 0.2053, 0.9144], ["Sn", "4a", 0, 0.4297, 0.7565]], "relaxed_in": "r²SCAN", "starting_structure": "a calculated one from the Alexandria database"}, "ground_state": {"method": "r²SCAN", "program": "our DFT code", "energy_above_hull_meV_per_atom": 70, "magnetic_order": "none"}, "notes_on_the_results": {"notes": ["Within 1.5 eV of the Fermi level the density of states, per eV and atom and averaged over about 0.1 eV, is highest (1.15) at −0.95 eV. Within 1.5 eV of the Fermi level it is lowest (0.31) at +1.25 eV."]}, "run_times": {"this_property": ["Our DFT code, r²SCAN single point with density of states (10 atoms, 567 k-points, 3,468-point k-mesh for the density of states): 1.9 min on 16 vCPUs (AMD EPYC)."]}}